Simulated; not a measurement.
{"formula": "Bi4Ti3O12", "space_group": "Pc", "property": "point defect", "of": {"defect": "Al on Ti's site", "site": ["Ti", "2a", 0.5814, 0.2524, 0.3573]}, "method": {"name": "HSE06 supercell at one k-point, with the atoms held where r²SCAN left them after a search in PBEsol, and corrected for its size", "program": "VASP 6.6.1, with our DFT code for the band gap and the permittivities, and pydefect 0.10.1 for the correction", "known_error": "Only two deep acceptors' levels were checked, which were 0.06 and 0.13 eV deeper than measured."}, "notes": ["This Al has no valence electron left to give once the defect's charge is −1, so at +1 and +3 the further holes are on the host's atoms. Only the nearest neighbours are listed, so longer bonds may be left out.", "In such a compound of Bi and Ti, HSE06's gap may be too wide as well as too narrow, and the levels' depths err with it.", "The remaining notes are on the crystal's structure and ground state.", "With spin–orbit coupling a gap in r²SCAN is usually too narrow, so it needn't be nearer the real one than the gap without."], "caution": "Some of these results are doubtful; see the notes after them.", "values": {"host_band_gap_eV": 3.83, "stable_charges": null, "transition_levels": [{"charges": "+3/+1", "above_valence_band_eV": null, "below_conduction_band_eV": null}, {"charges": "+1/-1", "above_valence_band_eV": null, "below_conduction_band_eV": null}]}, "structure": {"cell": {"a": 16.789, "b": 5.41, "c": 5.464, "beta": 99.33}, "sites": [["Bi", "2a", 0, 0.227, 0], ["Bi", "2a", 0.154, 0.2712, 0.5815], ["Bi", "2a", 0.4459, 0.2464, 0.7437], ["Bi", "2a", 0.7114, 0.25, 0.8803], ["Ti", "2a", 0.3225, 0.2508, 0.2317], ["Ti", "2a", 0.5814, 0.2524, 0.3573], ["Ti", "2a", 0.8346, 0.252, 0.49], ["O", "2a", 0.0782, 0.4896, 0.8176], ["O", "2a", 0.0784, 0.01, 0.3177], ["O", "2a", 0.2183, 0.3041, 0.1861], ["O", "2a", 0.3347, 0.0352, 0.5378], ["O", "2a", 0.3584, 0.4838, 1.0006], ["O", "2a", 0.4656, 0.1856, 0.348], ["O", "2a", 0.5661, 0.4633, 0.6677], ["O", "2a", 0.6004, 0.0267, 0.1244], ["O", "2a", 0.6983, 0.3229, 0.4671], ["O", "2a", 0.8001, 0.0282, 0.2177], ["O", "2a", 0.8276, 0.4515, 0.8026], ["O", "2a", 0.9397, 0.191, 0.5527]], "relaxed_in": "r²SCAN", "starting_structure": "a calculated one from the Materials Project"}, "ground_state": {"method": "r²SCAN", "program": "our DFT code", "energy_above_hull_meV_per_atom": 0, "magnetic_order": "none"}, "notes_on_the_results": {"notes": ["Charges from +3 to −1 were calculated, in a supercell of 152 atoms whose images lie 10.9 Å apart. There, at one mean-value k-point, away from Γ, VASP relaxed 21 defect structures with PBEsol, and then, with r²SCAN, the best at each charge that the defect held. A relaxation stops, often at its first step in the second functional, once it is predicted to gain under 4 meV more in the first or 8 meV in the second, and that gain is counted. One that runs out of steps may have up to 50 meV left. The size correction (after Kumagai and Oba) uses a static permittivity of 51 to 102 by axis. Of three sites it is on the one that is lowest at a charge of −1, by 0.21 and 0.24 eV in PBEsol. Its other charges were started only there, and on another site its levels may differ.", "VASP then ran HSE06 on four of the defect's structures and on the perfect cell, with the atoms held. Those are the states that were stable in r²SCAN or might become so, and the hybrid hasn't tested any other charge. The valence-band top is the perfect cell's highest level, moved by r²SCAN's step from its k-point to the true top, and the gap of 3.8 eV is HSE06's by our DFT code. These values leave out spin–orbit coupling, which narrows the ground state's gap by 0.13 eV.", "As the Fermi level rises through the gap, the defect's charge seems to go from +3 to +1, then −1. (+3/+1) isn't settled, and came out 0.53 eV above the valence-band top and 3.31 eV below the conduction-band bottom. It takes more than one electron at once (negative U), and there the charge +2 lies 0.12 eV higher. (+1/−1) isn't settled: at a charge of 0, the search for a trapped hole found only one that has at most a quarter of its orbital on any one atom, and whose depth this method can't give. Such a carrier can still be a small polaron that one atom shares with its neighbours. By r²SCAN or r²SCAN+rVV10, with the self-interaction taken out, most that we examined had over two thirds of their orbital on seven atoms. Whatever that state's energy, the charges +1 and −1 cross 0.65 eV above the valence-band top and 3.19 eV below the conduction-band bottom, so the acceptor level is at least that deep. The charge of +1 may not be stable at all, since the state at a charge of 0 may lie lower.", "Counting from the valence-band top, the study from r²SCAN's energies, in the same gap, has (+3/−1) unsettled at 0.59 eV.", "At a charge of −1, it has 6 O at 1.88 to 1.98 Å, where Ti had 6 O at 1.83 to 2.09 Å. At a charge of +1, it has 6 O at 1.81 to 1.93 Å, where Ti had 6 O at 1.83 to 2.09 Å, and lies 0.3 Å off the site, and one O atom has moved 1.1 Å off its site, and two O have formed a bond of 1.53 Å. At a charge of +3, it has 6 O at 1.80 to 1.95 Å, where Ti had 6 O at 1.83 to 2.09 Å, and lies 0.4 Å off the site, and one O atom has moved 1.1 Å off its site, and two O have formed a bond of 1.47 Å.", "At a charge of +2, HSE06 leaves a force of 0.9 eV/Å, net of any in the perfect cell, on an atom of a localised state that misses being stable by 0.12 eV, so that state might gain up to some tenths of an eV by relaxing.", "The remaining notes are on the crystal's structure and ground state.", "The ground state's band edges weren't searched for again with spin–orbit coupling, so its gap with that may be too wide.", "Without spin–orbit coupling, a wide gap in r²SCAN of an oxide of Bi is typically within about 10% of the measured edge of absorption."]}, "run_times": {"this_property": ["Our DFT code, r²SCAN single point (38 atoms, 24 k-points): 41 s on 4 vCPUs (AMD EPYC).", "Our DFT code, HSE06 single point with band energies (38 atoms, 30 k-points, bands at 4 k-points): 5.2 min on 32 vCPUs (AMD EPYC).", "Our DFT code, r²SCAN single point with band energies (38 atoms, 50 k-points, bands at 4 k-points): 23 s on 16 vCPUs (AMD EPYC).", "Our DFT code, r²SCAN DFPT Γ-point phonons, permittivity and Born charges with their ground state (38 atoms, 40 k-points, further k-points of its own for the field's response): 6.8 min on 16 vCPUs (AMD EPYC).", "Our DFT code, r²SCAN DFPT Γ-point phonons with their ground state (38 atoms, 120 k-points): 25 min on 16 vCPUs (AMD EPYC).", "pydefect, finite-size charge corrections, 35 runs: 2 to 13 s each on 4 vCPUs, summing to 2.4 min.", "Its runs, timed or not, include those on the perfect crystal, and the semilocal search for the defect's structures."]}}